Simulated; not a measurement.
{"formula": "TiSb(PO4)3", "space_group": "R3c", "property": "large polarons", "method": {"name": "r²SCAN, by Fröhlich's model and Feynman's solution of it, from the band masses, the Born charges and the vibrations at Γ", "program": "dft", "known_error": "In our tests on six simple semiconductors and halides, the electrons' coupling lay within 20% of the value that follows from measurements in five (listed by Devreese, arXiv:cond-mat/0004497) and was half of it in CuCl (whose measured phonon we took from memory), and holes, edges of d or f bands and compounds of Pb, Bi or Po weren't tested."}, "notes": ["Spin–orbit coupling is left out. Where an edge is made of the levels of Sb, other than s levels, it can change that carrier's mass severalfold, and the other values change with the mass.", "Masses are in electron masses, at the polar phonons' energy from each band edge, and α is the Fröhlich coupling. The model leaves out short-range forces, which can trap a carrier whatever its α.", "Here k is in the reciprocal vectors of the cell that is given.", "The remaining notes are on the crystal's structure and ground state.", "In a wide-gap oxide of Ti, V, Nb, Ta, Mo or W, the gap in r²SCAN is typically 0 to 15% below the measured edge of absorption, by our tests."], "caution": "Some of these results are doubtful; see the notes after them.", "structure": {"cell": {"a": 8.542, "c": 21.921}, "sites": [["Ti", "6a", 0, 0, 0.0019], ["Sb", "6a", 0, 0, 0.2169], ["P", "18b", 0.0498, 0.3804, 0.277], ["O", "18b", 0.0246, 0.1951, 0.555], ["O", "18b", 0.0323, 0.1926, 0.2715], ["O", "18b", 0.1679, 0.4568, 0.3351], ["O", "18b", 0.1623, 0.4682, 0.6204]], "relaxed_in": "r²SCAN", "starting_structure": "a calculated one from the Materials Project"}, "values": {"electron_frohlich_coupling": null, "electron_polaron_binding_meV": null, "electron_polaron_mass_m_e": null, "hole_frohlich_coupling": null, "hole_polaron_binding_meV": null, "hole_polaron_mass_m_e": null, "mean_longitudinal_polar_phonon_meV": null}, "ground_state": {"method": "r²SCAN", "program": "dft", "energy_above_hull_meV_per_atom": 0, "magnetic_order": "none"}, "notes_on_the_results": {"notes": ["A vibration at Γ is imaginary, at 76i cm⁻¹, so the crystal would distort. That vibration's kinetic energy is 98% O.", "ε∞ is 3.09. What follows is for the undistorted crystal, and leaves out any vibration that stays imaginary with the long wave's own field. By the others, 1/ε∞ − 1/ε₀, as a mean over directions, is 0.217. The longitudinal polar modes that screen most lie between 50 and 156 meV. One mean stands for them only roughly. Of all this, only ε∞ counts as a value.", "Electrons, at Γ: the conductivity mass is 1.3, and α uses ⟨√m⟩² = 1.3. Summed over the polar modes, α is 3.18, and with a mean phonon of 87 meV the length √(ħ/2mω) is 5.9 Å. That is only a few atomic spacings, so the model's values are rough, and the carrier may well trap itself and hop. The polaron is bound by 288 meV, and its mass is 2.6. Another valley at a point near k = (0, 0.5, 1), 0.06 eV further from the gap, is left out. None of these numbers for the electrons counts as a value, since the crystal would distort.", "Holes, at Γ: the conductivity mass is 2.2, and α uses ⟨√m⟩² = 2.4. Summed over the polar modes, α is 4.40, and with a mean phonon of 87 meV the length √(ħ/2mω) is 4.3 Å. The polaron is bound by 407 meV, and its mass is 8.8. With the band's anisotropy, the coupling is taken to add to the polaron's mass as α = 5.03 would in a round band. By direction and band, the masses run from about 1.5 to 5.4 or more, so one mass stands for them only roughly. So heavy a carrier, with so short a length, may really be a small polaron, which this model doesn't describe. None of these numbers for the holes counts as a value, since the crystal would distort."]}, "run_times": {"this_property": ["r²SCAN DFPT Γ-point phonons, permittivity and Born charges with their ground state (34 atoms, 3×3×3 k-mesh, further k-points of its own for the field's response): 1.8 min on 16 vCPUs (AMD EPYC).", "r²SCAN single point with band energies, 4 runs (34 atoms, 3×3×3 k-mesh): from 11 s (bands at 16 k-points) to 34 s (bands at 56 k-points) on 16 vCPUs (AMD EPYC), summing to 69 s.", "Together these used 47 vCPU-minutes."]}}